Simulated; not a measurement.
{"formula": "Ba8ZnGa2", "space_group": "C2/m", "property": "relaxed structure and formation energy", "method": {"name": "r²SCAN", "program": "dft", "known_error": "On alloys and other crystals with few anions or none in our tests, it missed measured formation enthalpies by 0.05 eV per atom and volumes by 1.5% on average. Its competing phases and elements may have used any of our builds. Put on one zero, their energies agreed within 0.13 meV per atom in nine of ten, but about one magnetic run in fifty ended in another state."}, "notes": ["A learned potential took the relaxation's first steps, and DFT finished it. No distortion of lower symmetry was looked for, except any that an order of spins or orbitals brings, so the crystal may be unstable against one.", "The hull is built from a list of measured and predicted phases of these elements, in the same method. Most of those were relaxed by a learned potential and then loosely by DFT, which in a few left the potential's cell as it was.", "The states at the Fermi level are averaged over about 0.1 eV.", "A label such as Ba1 counts that element's sites, in the structure's order.", "The formation energy is relative to bcc Ba, hcp Zn and α-Ga.", "Our list of phases has no other structure of this formula, so none was compared.", "r²SCAN can give a metal moments that are too large, or that the real one lacks, and can choose the wrong order."], "caution": "Some of these results are doubtful; see the notes after them.", "structure": {"cell": {"a": 21.102, "b": 5.831, "c": 8.161, "beta": 105.92}, "sites": [["Ba", "4i", 0.0968, 0, 0.4407], ["Ba", "4i", 0.167, 0, 0.9634], ["Ba", "4i", 0.2933, 0, 0.6827], ["Ba", "4i", 0.4629, 0, 0.2005], ["Zn", "2a", 0, 0, 0], ["Ga", "4i", 0.311, 0, 0.2882]], "relaxed_in": "r²SCAN", "before_relaxation": {"source": "a calculated one from the Alexandria database", "space_group": "C2/m", "cell": {"a": 21.126, "b": 5.887, "c": 8.169, "beta": 106.67}, "sites": [["Ba", "4i", 0.0965, 0, 0.4427], ["Ba", "4i", 0.1668, 0, 0.9649], ["Ba", "4i", 0.2952, 0, 0.6844], ["Ba", "4i", 0.4645, 0, 0.2049], ["Zn", "2a", 0, 0, 0], ["Ga", "4i", 0.3124, 0, 0.2882]]}}, "values": {"formation_energy_eV_per_atom": -0.205, "energy_above_hull_meV_per_atom": 18, "cohesive_energy_eV_per_atom": 2.34, "band_gap_eV": 0.0, "states_at_fermi_level_per_eV_per_atom": 0.75, "unenhanced_sommerfeld_coefficient_mJ_per_K2_per_mol_of_atoms": 1.78, "density_g_per_cm3": 4.48, "volume_Å3_per_atom": 43.89, "magnetic_order": "ferromagnetic", "kind_of_order_is_decided_in_this_method": false, "net_moment_μB_per_formula_unit": 0.94, "dimensions_of_bonding": 3, "is_polar": false, "nearest_neighbours_Å": {"Ba–Ga": 3.34, "Ba–Zn": 3.53}, "neighbours": {"Ba1": "1 Zn at 3.62 Å, 2 Ga at 3.85 Å and 10 Ba at 4.02 to 4.55 Å", "Ba2": "3 Ga (1 at 3.44 and 2 at 3.67 Å), 1 Zn at 3.62 Å and 9 Ba at 3.96 to 4.53 Å", "Ba3": "3 Ga (1 at 3.34 and 2 at 3.70 Å) and 8 Ba at 3.96 to 4.21 Å", "Ba4": "1 Ga at 3.47 Å, 2 Zn at 3.53 Å and 7 Ba at 3.97 to 4.55 Å", "Zn": "8 Ba (4 at 3.53 and 4 at 3.62 Å) [cube]", "Ga": "9 Ba at 3.34 to 3.85 Å"}, "lowest_mixture_of_other_formulas": [{"formula": "Ba8Ga7", "space_group": "P2_13", "share_of_atoms": 0.39, "formation_energy_eV_per_atom": -0.468, "structure_is_from": "the Materials Project"}, {"formula": "Ba", "share_of_atoms": 0.338}, {"formula": "Ba2Zn", "space_group": "I4/mmm", "share_of_atoms": 0.273, "formation_energy_eV_per_atom": -0.149, "structure_is_from": "the Materials Project"}], "energy_above_that_mixture_meV_per_atom": 18}, "notes_on_the_results": {"notes": ["The magnetic order is undecided, since the lowest states are too close to rank with confidence."]}, "run_times": {"relaxation_and_ground_state": ["The learned potential PET-MAD, first guess at the structure, which DFT may not use (11 atoms): 12 s on 4 vCPUs (AMD EPYC).", "r²SCAN single point, 2 runs (11 atoms): 18 s (72 k-points, light settings) and 30 s (24 k-points, spin-polarised) on 4 vCPUs (AMD EPYC).", "r²SCAN single point, 9 runs (spin-polarised, light settings): from 20 s (11 atoms, 72 k-points) to 5.5 min (44 atoms, 24 k-points) on 16 vCPUs (AMD EPYC), summing to 10 min.", "r²SCAN relaxation, 3 runs (spin-polarised): from 48 s (11 atoms, 200 k-points, 2 steps) to 4.0 min (22 atoms, 100 k-points, 4 steps) on 16 vCPUs (AMD EPYC), summing to 5.8 min.", "r²SCAN single point with band energies (11 atoms, 200 k-points, bands at 156 k-points, spin-polarised): 63 s on 16 vCPUs (AMD EPYC).", "Together these used 4.6 vCPU-hours."]}}